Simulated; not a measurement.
{"formula": "RbB3O5", "space_group": "C2/c", "property": "refractive index and optical absorption", "method": {"name": "r²SCAN by independent particles, moved to HSE06's gap, without excitons, local fields, phonons or spin–orbit coupling", "program": "dft", "known_error": "In our tests on 54 crystals with direct gaps over 1.2 eV, it missed the refractive index measured below the gap by 3% on average, while Abbe numbers were about a quarter too high, and absorption near the edge was often only half the measured."}, "notes": ["The onsets share the error of HSE06's gap. In our tests on 19 crystals other than halides to which it gave over 6 eV, HSE06 missed the measured gap, mostly an edge of absorption, by 0.65 eV on average, and was usually too narrow.", "The remaining notes are on the crystal's structure and ground state.", "A real form can lie above another if it is made at high pressure or temperature. DFT can also misrank two forms, as r²SCAN puts rutile above anatase, and hcp Co above bcc.", "The gap in r²SCAN is typically 20 to 30% too narrow, by our tests."], "structure": {"cell": {"a": 9.852, "b": 8.873, "c": 9.193, "beta": 103.88}, "sites": [["Rb", "8f", 0.078, 0.1549, 0.4464], ["B", "8f", 0.0738, 0.4616, 0.9325], ["B", "8f", 0.1801, 0.2512, 0.8204], ["B", "8f", 0.2026, 0.492, 0.2358], ["O", "8f", 0.0819, 0.4916, 0.0971], ["O", "8f", 0.0911, 0.3036, 0.9041], ["O", "8f", 0.1546, 0.4418, 0.3644], ["O", "8f", 0.1865, 0.099, 0.799], ["O", "8f", 0.2454, 0.1489, 0.2431]], "relaxed_in": "r²SCAN", "starting_structure": "a calculated one from the Materials Project"}, "values": {"refractive_index_at_long_wavelengths": 1.6, "electronic_permittivity": 2.56, "refractive_index_at_589_nm": 1.61, "refractive_index_at_589_nm_by_polarisation": {"at 51° from c": 1.57, "along b": 1.62, "at 37° from a": 1.64}, "birefringence_at_long_wavelengths": 0.066, "birefringence_at_589_nm": 0.067, "abbe_number": 93, "onset_of_direct_absorption_at_1_per_μm_eV": 8.48, "onset_above_band_gap_eV": 0.87, "onset_of_direct_absorption_at_10_per_μm_eV": 9.11, "direct_absorption_at_589_nm_per_μm": 0, "efficiency_of_an_ideal_solar_cell_0.5_μm_thick_by_direct_absorption_percent": 0.0}, "ground_state": {"method": "r²SCAN", "program": "dft", "energy_above_hull_meV_per_atom": 11, "magnetic_order": "none"}, "notes_on_the_results": {"notes": ["Every transition is moved up by 1.09 eV, which makes the least direct gap 7.61 eV, as in HSE06. That is also its band gap.", "The transition across r²SCAN's least direct gap, at Γ, is forbidden or nearly so: its Kane energy 2|p|²/m is under 0.01 eV. The first transition at that point whose mean Kane energy is 1 eV or more lies 0.99 eV higher.", "Direct absorption that is under 1 per μm, but can still matter in a thick piece, begins at the least direct gap of 7.61 eV.", "Some polarisation reaches 1 per μm at 8.25 eV, and at 8.75 eV all of them do, a spread of 0.50 eV. The first polarisation lies nearly perpendicular to the bc plane and the last perpendicular to the ab plane, 70° apart.", "Up to 15 eV, the mean ε₂, smoothed by 0.1 eV, has peaks of 2.1 at 9.9 eV and 2.0 at 11.8 eV.", "The remaining notes are on the crystal's structure and ground state.", "The crystal lies 11 meV per atom above another structure of this formula, one from the Materials Project in space group P2_12_12_1."]}, "run_times": {"this_property": ["HSE06 single point with band energies (36 atoms, 16 k-points, bands at 3 k-points): 23 s on 16 vCPUs (AMD EPYC).", "r²SCAN single point with independent-particle optics (36 atoms, 48 k-points, 200 bands, k·p interpolation between the k-points): 30 s on 16 vCPUs (AMD EPYC).", "r²SCAN single point with independent-particle optics (36 atoms, 48 k-points, 1 k-point for the optics, 71 empty bands): 14 s on 16 vCPUs (AMD EPYC).", "Together these used 18 vCPU-minutes."]}}